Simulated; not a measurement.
{"material": "amorphous Al₈₇Hf₁₃ oxide", "family": "amorphous high-κ oxides", "design": {"base": "Al", "second": "Hf", "second_percent": 13, "third": null, "third_percent": 0, "fourth": null, "fourth_percent": 0, "nitrogen": 0}, "nominal_atomic_percent": {"Al": 33.92, "Hf": 5.07, "O": 61.01}, "method": "One cell of this glass, which learned potentials quenched from the melt and DFT then relaxed. One cell's values scatter about the glass's. Springs kept the hot anions from pairing. So fast a quench leaves more disorder than a real glass has, and the composition may really crystallise or unmix. VASP then calculated the cells in r²SCAN+rVV10 at one k-point, without spin. A cell counts as relaxed if no force is over 0.15 eV/Å. A learned potential proposes how the ions follow a strain or a field, and directions in which it slides are pinned. That can leave one cell's modulus a fifth too high. The moduli are Voigt's averages, an upper bound. Neighbours are counted within 1.32 times the cation's usual distance to its three nearest anions, and their means are over the cations. The mean bond length averages each kind of bond's median. The formation energy is from the elements' crystals and molecules, whose runs had their own cutoff and k-meshes, with no correction. The electrons' responses are plain r²SCAN's. The spectrum is of independent electrons on a finer mesh, with the empty bands raised by HSE06's shift. Tauc's line is fitted where α is 30,000 to 200,000 per cm, and no gap is given where it ends well below the cells' lowest transitions. The index is at 633 nm, from ε∞ in a finite field, with that spectrum's dispersion.", "check_against_measurements": {"summary": "Against measurements on dense films and bulk glasses of oxides and oxynitrides, this method's mean error, and its root-mean-square error in a change, were: density 1% low and 5% (45 cases); Young's modulus 18% low and 21% (29 cases); index 1% high and 3% (34 cases); dielectric constant κ 3% low and 37% (76 cases); Tauc gap 13% low and 23% (31 cases, and 1 with no value). Over amorphous materials of all sorts, they were 1% high and 2% for 50 bond lengths, and 1% high and 13% for 53 coordination numbers. No formation energy or thermal conductivity was compared.", "properties": {"density": {"bar": "met", "least_change_taken_as_resolved": "12%"}, "Young's modulus": {"bar": "missed, with an error in a change of 21% (23% among films), against a bar of 11% and 64% for predicting no change", "least_change_taken_as_resolved": "26%"}, "refractive index": {"bar": "missed, with an error in a change of 4.1% among films, against a bar of 3.5% and 19% for predicting no change", "least_change_taken_as_resolved": "7%"}, "dielectric constant κ": {"bar": "missed, with an error in a change of 37% (45% among films), against a bar of 15% and 90% for predicting no change", "least_change_taken_as_resolved": "57%"}, "Tauc gap": {"bar": "missed, with an error in a change of 23%, against a bar of 9% and 39% for predicting no change", "least_change_taken_as_resolved": "26%"}, "mean bond length": {"bar": "missed, with an error in a change of 2.7% among films, against a bar of 2% and 22% for predicting no change", "least_change_taken_as_resolved": "4%"}, "mean coordination number": {"bar": "missed, with an error in a change of 13% (15% among films), against a bar of 10% and 69% for predicting no change", "least_change_taken_as_resolved": "17%"}}}, "atoms_in_the_cell": {"Al": 34, "Hf": 5, "O": 61}, "density_g_per_cm3": 4.179, "youngs_modulus_gpa": 182.929, "mean_coordination": 4.821, "mean_bond_length_angstrom": 1.863, "formation_energy_ev_per_atom": -3.306, "static_dielectric_constant": 9.065, "refractive_index": 1.736, "tauc_gap_ev": 5.928, "bulk_modulus_gpa": 146.784, "shear_modulus_gpa": 70.777, "electronic_dielectric_constant": 2.963, "hse06_gap_between_levels_at_gamma_ev": 5.192, "failures": [], "structure_from_the_learned_potential": {"cubic_cell_side_angstrom": 10.344, "positions_angstrom": {"Al": [[9.186, 9.809, 1.369], [1.682, 9.38, 0.574], [8.168, 6.611, 3.117], [3.771, 5.341, 4.088], [2.197, 2.773, 7.724], [10.248, 7.104, 5.971], [7.897, 3.677, 10.051], [2.577, 1.982, 1.574], [7.984, 9.908, 7.128], [3.814, 0.646, 9.486], [7.046, 1.091, 2.067], [9.085, 4.32, 4.873], [9.719, 9.38, 9.039], [6.186, 1.838, 8.112], [3.5, 2.715, 4.446], [1.414, 7.266, 8.62], [6.93, 4.085, 6.98], [3.675, 0.859, 6.5], [6.456, 1.387, 5.097], [5.555, 6.006, 1.548], [10.18, 1.85, 3.092], [7.457, 9.215, 4.184], [9.205, 2.437, 7.643], [3.677, 7.738, 2.456], [4.488, 0.324, 3.276], [5.255, 8.94, 7.832], [4.12, 7.653, 10.104], [0.093, 9.389, 3.615], [9.687, 6.297, 0.45], [5.332, 2.732, 0.806], [6.391, 3.876, 3.399], [7.257, 7.107, 6.287], [0.689, 0.43, 6.188], [0.262, 2.078, 10.233]], "Hf": [[4.287, 6.02, 7.451], [7.061, 8.195, 0.109], [0.974, 5.246, 3.172], [2.557, 4.786, 10.099], [2.682, 8.075, 5.35]], "O": [[6.154, 2.621, 6.411], [0.683, 6.061, 9.619], [2.653, 0.543, 0.502], [2.362, 6.772, 3.547], [1.532, 3.032, 9.404], [2.718, 8.021, 0.974], [4.293, 5.789, 0.316], [5.875, 4.268, 1.772], [7.179, 6.781, 1.684], [2.903, 1.188, 8.119], [6.243, 10.124, 3.396], [4.223, 9.317, 9.3], [6.244, 5.675, 6.706], [1.377, 7.22, 6.892], [7.707, 4.965, 3.936], [1.429, 4.866, 1.355], [5.177, 8.001, 1.169], [6.783, 3.587, 8.644], [5.155, 1.791, 9.572], [0.805, 2.175, 1.602], [7.956, 9.17, 8.795], [4.67, 1.106, 4.919], [8.376, 5.301, 10.279], [10.009, 0.374, 10.199], [0.598, 8.337, 4.866], [6.657, 8.677, 6.723], [0.478, 2.021, 7.054], [8.616, 3.739, 6.479], [4.884, 3.923, 4.315], [7.187, 2.463, 0.778], [4.736, 6.383, 3.064], [7.414, 7.467, 4.543], [3.254, 4.341, 8.043], [3.641, 9.066, 3.638], [0.241, 0.646, 4.415], [8.874, 0.989, 2.341], [9.325, 2.894, 9.343], [5.192, 1.317, 1.9], [8.843, 7.017, 6.913], [9.723, 6.264, 2.288], [2.894, 2.464, 6.065], [2.342, 10.045, 6.023], [10.161, 5.703, 4.927], [0.622, 9.541, 1.967], [5.679, 7.43, 8.933], [1.08, 8.836, 9.292], [7.878, 1.259, 7.79], [9.219, 8.117, 0.291], [4.111, 8.077, 6.792], [9.848, 9.831, 7.208], [10.089, 3.453, 3.756], [3.56, 3.215, 0.799], [7.028, 2.284, 3.683], [3.056, 6.789, 8.902], [2.498, 4.111, 3.86], [3.0, 1.512, 3.195], [7.766, 0.158, 5.409], [3.516, 6.037, 5.666], [7.386, 9.918, 0.983], [5.254, 0.381, 7.369], [8.827, 8.861, 3.092]]}}, "structure_relaxed_by_dft": {"cubic_cell_side_angstrom": 10.344, "positions_angstrom": {"Al": [[9.18, 9.806, 1.369], [1.677, 9.379, 0.574], [8.176, 6.617, 3.117], [3.768, 5.343, 4.094], [2.196, 2.776, 7.726], [10.252, 7.094, 5.972], [7.893, 3.679, 10.049], [2.571, 1.986, 1.568], [7.983, 9.914, 7.132], [3.821, 0.647, 9.493], [7.052, 1.097, 2.074], [9.085, 4.316, 4.865], [9.71, 9.383, 9.041], [6.189, 1.838, 8.104], [3.499, 2.715, 4.451], [1.407, 7.263, 8.614], [6.927, 4.087, 6.968], [3.672, 0.859, 6.502], [6.452, 1.375, 5.088], [5.562, 6.0, 1.542], [10.187, 1.846, 3.095], [7.46, 9.212, 4.187], [9.207, 2.444, 7.64], [3.687, 7.741, 2.454], [4.483, 0.327, 3.276], [5.262, 8.944, 7.824], [4.118, 7.652, 10.1], [0.09, 9.383, 3.614], [9.679, 6.304, 0.451], [5.336, 2.729, 0.803], [6.391, 3.88, 3.403], [7.268, 7.104, 6.296], [0.687, 0.425, 6.187], [0.254, 2.076, 10.233]], "Hf": [[4.299, 6.046, 7.464], [7.045, 8.205, 0.108], [0.976, 5.247, 3.172], [2.559, 4.786, 10.094], [2.679, 8.07, 5.347]], "O": [[6.158, 2.617, 6.403], [0.681, 6.064, 9.627], [2.65, 0.54, 0.498], [2.36, 6.775, 3.551], [1.528, 3.029, 9.406], [2.723, 8.028, 0.973], [4.298, 5.791, 0.309], [5.87, 4.262, 1.774], [7.18, 6.787, 1.688], [2.91, 1.189, 8.127], [6.243, 10.14, 3.421], [4.273, 9.324, 9.318], [6.252, 5.678, 6.7], [1.387, 7.194, 6.885], [7.708, 4.968, 3.931], [1.438, 4.848, 1.356], [5.177, 7.997, 1.168], [6.786, 3.592, 8.636], [5.165, 1.787, 9.568], [0.799, 2.169, 1.598], [7.938, 9.18, 8.802], [4.662, 1.114, 4.918], [8.372, 5.302, 10.283], [9.997, 0.373, 10.202], [0.589, 8.335, 4.873], [6.666, 8.673, 6.726], [0.478, 2.014, 7.056], [8.618, 3.74, 6.474], [4.882, 3.922, 4.313], [7.192, 2.461, 0.777], [4.727, 6.373, 3.051], [7.427, 7.465, 4.552], [3.247, 4.352, 8.042], [3.646, 9.071, 3.637], [0.249, 0.642, 4.414], [8.877, 0.981, 2.351], [9.322, 2.897, 9.341], [5.193, 1.314, 1.897], [8.854, 7.018, 6.932], [9.726, 6.265, 2.281], [2.899, 2.467, 6.073], [2.339, 10.045, 6.025], [10.154, 5.704, 4.922], [0.618, 9.534, 1.967], [5.664, 7.404, 8.914], [1.073, 8.833, 9.294], [7.883, 1.261, 7.792], [9.212, 8.122, 0.29], [4.097, 8.092, 6.806], [9.848, 9.825, 7.213], [10.09, 3.45, 3.75], [3.564, 3.21, 0.788], [7.027, 2.286, 3.68], [3.048, 6.8, 8.906], [2.492, 4.113, 3.879], [3.0, 1.52, 3.189], [7.77, 0.156, 5.413], [3.545, 6.061, 5.662], [7.376, 9.918, 1.0], [5.259, 0.383, 7.356], [8.825, 8.849, 3.088]]}}, "run_times": ["melt and quench on the learned potential PET-MAD-S 1.6, 3 runs (100 atoms): 2,833 to 3,027 s each on 4 vCPUs (Intel Xeon).", "r²SCAN+rVV10 relaxation in VASP, 6 runs (100 atoms): 230 to 399 s each on 16 vCPUs (AMD EPYC, Intel Xeon).", "r²SCAN response to a field in VASP, 4 runs (100 atoms): 511 to 1,479 s each on 16 vCPUs (AMD EPYC, Intel Xeon).", "r²SCAN+rVV10 force constants in VASP, 4 runs (100 atoms): 363 to 513 s each on 16 vCPUs (AMD EPYC, Intel Xeon).", "r²SCAN+rVV10 elastic constants in VASP, 6 runs (100 atoms): 562 to 718 s each on 16 vCPUs (AMD EPYC, Intel Xeon).", "HSE06 levels in VASP, 4 runs (100 atoms): 101 to 160 s each on 16 vCPUs (AMD EPYC, Intel Xeon).", "r²SCAN optical spectrum in VASP, 4 runs (100 atoms): 309 to 583 s each on 16 vCPUs (AMD EPYC, Intel Xeon).", "melt and quench on the learned potential PET-MAD-S 1.6 (with VASP's single points, to correct its pressure), 3 runs (100 atoms): 6,148 to 6,723 s each on 4 vCPUs (AMD EPYC)."]}